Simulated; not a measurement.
{"formula": "Ba2ZnBiAs", "space_group": "Cmc2_1", "property": "Bader charges", "method": {"name": "r²SCAN+rVV10, with Bader's analysis of the density", "program": "our DFT code", "known_error": "In our tests on over 100 crystals, our DFT code's and VASP's mean charges of an element differed by 0.01 e in the median, and by about 0.3 e at most, in perchlorates, where our DFT code's match a calculation with all the electrons."}, "notes": ["Sites are numbered by element in the order of the structure's list, and are given only where an element's atoms differ by 0.05 e or more.", "A Bader charge is not an oxidation state: in a salt it's usually smaller, and in an alloy it also counts how the atoms share the space.", "Our own script averages the atoms' charges, and gives any maximum of the density on a bond between two like atoms of a non-metal or metalloid to those atoms.", "Electrons between the atoms, as in an electride, count as an atom's unless the density has a maximum there.", "The values leave out spin–orbit coupling."], "caution": "The crystal's structure or ground state is in some doubt; see the notes after the results.", "values": {"mean_charges_e": {"Ba": 1.27, "Zn": 0.22, "Bi": -1.32, "As": -1.44}, "charges_of_unlike_sites_e": {"Ba1": 1.24, "Ba2": 1.3}, "mean_basin_volumes_Å3": {"Ba": 30.4, "Zn": 20.4, "Bi": 47.7, "As": 40.5}}, "structure": {"cell": {"a": 4.634, "b": 17.322, "c": 8.446}, "sites": [["Ba", "4a", 0, 0.0349, 0], ["Ba", "4a", 0, 0.225, 0.3626], ["Zn", "4a", 0, 0.4074, 0.1479], ["Bi", "4a", 0, 0.4266, 0.7958], ["As", "4a", 0, 0.1576, 0.7189]], "relaxed_in": "r²SCAN+rVV10", "starting_structure": "a calculated one from the Open Quantum Materials Database"}, "ground_state": {"method": "r²SCAN+rVV10", "program": "our DFT code", "energy_above_hull_meV_per_atom": 62, "magnetic_order": "none"}, "notes_on_the_results": {"notes": ["The remaining notes are on the crystal's structure and ground state.", "The ground state's bands, in r²SCAN+rVV10, touch or overlap only slightly, and that functional can close a real gap."]}, "run_times": {"this_property": ["Our DFT code, r²SCAN+rVV10 single point with Bader charges (10 atoms, 270 k-points): 29 s on 16 vCPUs (AMD EPYC)."]}}